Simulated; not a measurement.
{"formula": "YBiO3", "space_group": "Pnma", "property": "effective masses", "method": {"name": "r²SCAN without spin–orbit coupling or phonons, as the bare bands' conductivity masses, averaged over each edge's carriers at 300 K", "program": "The DFT code and BoltzTraP2 26.3.1", "known_error": "Without spin–orbit coupling, masses in compounds of Tl, Pb, Bi, Po or At can be far off, and in our tests on two lead chalcogenides were about four times the measured ones or more."}, "notes": ["A carrier's mass is the harmonic mean over directions.", "The distance to the next band is the least at one k-point, among the states within 0.1 eV of the edge.", "Spin–orbit coupling on its heavy atoms can change the masses markedly.", "The remaining notes are on the crystal's structure and ground state.", "With spin–orbit coupling a gap in r²SCAN is usually too narrow, so it needn't be nearer the real one than the gap without."], "structure": {"cell": {"a": 6.233, "b": 8.395, "c": 5.755}, "sites": [["Y", "4a", 0, 0, 0], ["Bi", "4c", 0.0302, 0.25, 0.4875], ["O", "4c", 0.4486, 0.25, 0.6484], ["O", "8d", 0.1798, 0.567, 0.6638]], "relaxed_in": "r²SCAN", "starting_structure": "a calculated one from the Alexandria database"}, "values": {"electron_mass_mₑ": 0.86, "electron_masses_by_direction_mₑ": {"along a": 0.49, "along b": 1.4, "along c": 1.4}, "electron_density_of_states_mass_mₑ": 0.98, "effective_density_of_conduction_states_at_300_K_per_cm3": 2.4e+19, "conduction_bottom_at": "Γ", "distance_to_the_next_conduction_band_eV": 0.74, "hole_mass_mₑ": 1.6, "hole_masses_by_direction_mₑ": {"along c": 1.2, "along a": 1.6, "along b": 2.2}, "hole_density_of_states_mass_mₑ": 1.6, "effective_density_of_valence_states_at_300_K_per_cm3": 4.9e+19, "valence_top_at": "Γ", "distance_to_the_next_valence_band_eV": 0.22}, "ground_state": {"method": "r²SCAN", "program": "dft", "energy_above_hull_meV_per_atom": 53, "magnetic_order": "none"}, "notes_on_the_results": {"notes": ["The remaining notes are on the crystal's structure and ground state.", "Without spin–orbit coupling, a wide gap in r²SCAN of an oxide of Bi is typically within about 10% of the measured edge of absorption."]}, "run_times": {"this_property": ["r²SCAN single point with band energies, 5 runs (20 atoms, 36 k-points): from 9 s (bands at 42 k-points) to 22 s (bands at 320 k-points) on 16 vCPUs (AMD EPYC), summing to 85 s.", "r²SCAN single point with band energies (20 atoms, 36 k-points, bands at 25 k-points): 15 s on 4 vCPUs (AMD EPYC).", "BoltzTraP2, band interpolation and Boltzmann transport (20 atoms, 6 bands, 518 irreducible k-points): 15 s on 4 vCPUs (AMD EPYC).", "Together these used 25 vCPU-minutes."]}}